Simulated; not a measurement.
{"formula": "Na3Sc3TiTe8", "space_group": "R-3m", "property": "Bader charges", "method": {"name": "r²SCAN+rVV10, with Bader's analysis of the density", "program": "our DFT code", "known_error": "In our tests on over 100 crystals, our DFT code's and VASP's mean charges of an element differed by 0.01 e in the median, and by about 0.3 e at most, in perchlorates, where our DFT code's match a calculation with all the electrons."}, "notes": ["Sites are numbered by element in the order of the structure's list, and are given only where an element's atoms differ by 0.05 e or more.", "A Bader charge is not an oxidation state: in a salt it's usually smaller, and in an alloy it also counts how the atoms share the space.", "Our own script averages the atoms' charges, and gives any maximum of the density on a bond between two like atoms of a non-metal or metalloid to those atoms.", "The values leave out spin–orbit coupling.", "The remaining notes are on the crystal's structure and ground state.", "With spin–orbit coupling a gap in r²SCAN+rVV10 is usually too narrow, so it needn't be nearer the real one than the gap without."], "caution": "The crystal's structure or ground state is in some doubt; see the notes after the results.", "values": {"mean_charges_e": {"Na": 0.85, "Sc": 1.7, "Ti": 1.59, "Te": -1.15}, "charges_of_unlike_sites_e": {"Te1": -1.27, "Te2": -1.12}, "mean_basin_volumes_Å3": {"Na": 9.9, "Sc": 11.7, "Ti": 11.5, "Te": 45.5}}, "structure": {"cell": {"a": 8.256, "c": 22.488}, "sites": [["Na", "9d", 0.5, 0, 0.5], ["Sc", "9e", 0.5, 0, 0], ["Ti", "3a", 0, 0, 0], ["Te", "6c", 0, 0, 0.2585], ["Te", "18h", 0.1622, 0.8378, 0.0726]], "relaxed_in": "r²SCAN+rVV10", "starting_structure": "a calculated one from the Alexandria database"}, "ground_state": {"method": "r²SCAN+rVV10", "program": "our DFT code", "energy_above_hull_meV_per_atom": 34, "magnetic_order": "none"}, "notes_on_the_results": {"notes": ["The remaining notes are on the crystal's structure and ground state.", "In r²SCAN+rVV10, a gap as narrow as this crystal's is often half the real one, or less.", "Spin–orbit coupling takes the ground state's density of states at the Fermi level from 0.00 to 0.10 per eV per atom."]}, "run_times": {"this_property": ["Our DFT code, r²SCAN+rVV10 single point with Bader charges (15 atoms, 108 k-points): 63 s on 4 vCPUs (Intel Xeon)."]}}